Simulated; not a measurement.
{"formula": "Ti6Nb2Mo", "space_group": "P-3m1", "property": "magnetic ground state among collinear orders", "method": {"name": "r²SCAN", "program": "dft", "known_error": "On metals with no moment on V to Ni or in an f shell in our tests, it told rightly whether a magnet has a net moment or is an antiferromagnet in 4 of 7, gave moments to 7 of 18 that have no magnetic order, and made weak magnets' moments several times too large. Its competing phases and elements may have used any of our builds. Put on one zero, their energies agreed within 0.13 meV per atom in nine of ten, but about one magnetic run in fifty ended in another state."}, "notes": ["The moments are spins alone, and a site's is that within a sphere whose radius is about 0.4 of its atom's shortest bond.", "A label such as Ti1 counts that element's sites, in the structure's order.", "The polarisation is averaged over about 0.1 eV.", "r²SCAN can give a metal moments that are too large, or that the real one lacks, and can choose the wrong order."], "caution": "Some of these results are doubtful; see the notes after them.", "structure": {"cell": {"a": 4.547, "c": 8.622}, "sites": [["Ti", "2c", 0, 0, 0.3263], ["Ti", "2d", "1/3", "2/3", 0.0994], ["Ti", "2d", "1/3", "2/3", 0.7777], ["Nb", "2d", "1/3", "2/3", 0.4443], ["Mo", "1a", 0, 0, 0]], "relaxed_in": "r²SCAN", "starting_structure": "a calculated one from the Alexandria database"}, "values": {"magnetic_order": "ferromagnetic", "kind_of_order_is_decided_in_this_method": true, "net_moment_μB_per_formula_unit": 4.85, "magnetisation_T": 0.37, "site_moments_μB": {"Ti1": 0.82, "Ti2": 0.36, "Ti3": 0.98, "Nb": -0.21, "Mo": -0.4}, "spin_polarisation_at_fermi_level_percent": 20, "list_of_orders": [{"order": "parallel spins", "energy_meV_per_magnetic_atom": 0}, {"order": "spins opposed in all of the Mo–Ti2 pairs at 2.76 Å, none of the Ti1–Ti3 pairs at 2.77 Å, none of the Ti2–Ti3 pairs at 2.77 Å, all of the Nb–Nb pairs at 2.80 Å and all of the Mo–Ti1 pairs at 2.81 Å", "energy_meV_per_magnetic_atom": 29}, {"order": "spins opposed in all of the Ti2–Ti3 pairs at 2.77 Å and all of the Nb–Nb pairs at 2.80 Å (0.3 to 0.7 μB on only 2/3 of the Ti, 0.4 μB on Nb and no moment on Mo)", "energy_meV_per_magnetic_atom": 55}]}, "ground_state": {"method": "r²SCAN", "program": "dft", "energy_above_hull_meV_per_atom": 59}, "notes_on_the_results": {"notes": ["By their coarse meshes of k-points, the list's energies can be several meV off.", "The opposed moments on Mo are too small to count in the order's name, and over 0.5 μB they would make it ferrimagnetic.", "This is the lowest state found from 36 collinear starts. The list's distances and energies, per magnetic atom, are from rougher runs with fewer k-points, on the structure relaxed from parallel spins. With the two compared states relaxed and with the full k-points, the best other state (spins opposed in all of the Mo–Ti2 pairs at 2.76 Å, none of Ti2–Ti3 at 2.77 Å and all of Nb–Nb at 2.80 Å) lies 6.4 meV per magnetic atom higher. The list leaves out further states, from +59 up. The atoms that count as magnetic here are 2/3 of the Ti.", "The best other state has relaxed into a structure that differs from the ground state's by a strain of up to 2.0% and shifts of up to 0.14 Å. A start with parallel spins that is relaxed from there falls into another state of its spins, and reaches no clearly lower form."]}}